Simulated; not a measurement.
{"formula": "CsBC2F8", "space_group": "P2_1/m", "property": "refractive index and optical absorption", "method": {"name": "r²SCAN by independent particles, moved to HSE06's gap, without excitons, local fields, phonons or spin–orbit coupling", "program": "dft", "known_error": "In our tests on 54 crystals with direct gaps over 1.2 eV, it missed the refractive index measured below the gap by 3% on average, while Abbe numbers were about a quarter too high, and absorption near the edge was often only half the measured."}, "notes": ["The onsets rest on HSE06's gap, which is too narrow in such halides, and leave out excitons, which lower a real edge and so take back part of that error. In our tests on five, that gap lay from 1.5 eV under the measured edge of absorption to 0.3 above it.", "The remaining notes are on the crystal's structure and ground state.", "The gap of a halide in r²SCAN is typically 25 to 35% too narrow, by our tests."], "structure": {"cell": {"a": 5.966, "b": 7.516, "c": 8.189, "beta": 101.09}, "sites": [["Cs", "2e", 0.0113, 0.25, 0.2248], ["B", "2e", 0.6815, 0.25, 0.799], ["C", "2e", 0.422, 0.25, 0.8366], ["C", "2e", 0.6874, 0.25, 0.5975], ["F", "2e", 0.4253, 0.25, 1.0041], ["F", "2e", 0.4783, 0.25, 0.4949], ["F", "4f", 0.2018, 0.6061, 0.451], ["F", "4f", 0.2062, 0.5971, 0.1268], ["F", "4f", 0.2953, 0.1057, 0.7757]], "relaxed_in": "r²SCAN", "starting_structure": "a measured one from the Crystallography Open Database"}, "values": {"refractive_index_at_long_wavelengths": 1.41, "electronic_permittivity": 1.98, "refractive_index_at_589_nm": 1.41, "refractive_index_at_589_nm_by_polarisation": {"at 37° from a": 1.4, "at 49° from c": 1.41, "along b": 1.42}, "birefringence_at_long_wavelengths": 0.022, "birefringence_at_589_nm": 0.023, "abbe_number": 100, "onset_of_direct_absorption_at_1_per_μm_eV": 8.63, "onset_above_band_gap_eV": 0.27, "onset_of_direct_absorption_at_10_per_μm_eV": 9.54, "direct_absorption_at_589_nm_per_μm": 0, "efficiency_of_an_ideal_solar_cell_0.5_μm_thick_by_direct_absorption_percent": 0.0}, "ground_state": {"method": "r²SCAN", "program": "dft", "energy_above_hull_meV_per_atom": 310, "magnetic_order": "none"}, "notes_on_the_results": {"notes": ["Every transition is moved up by 1.06 eV, which makes the least direct gap 8.50 eV, as in HSE06. The band gap in HSE06 is 8.36 eV, and without phonons nothing is absorbed between the two.", "The transition across r²SCAN's least direct gap, at Γ, is forbidden or nearly so: its Kane energy 2|p|²/m is under 0.01 eV. The first transition at that point whose mean Kane energy is 1 eV or more lies 2.26 eV higher.", "Some polarisation reaches 1 per μm at 8.59 eV, and each has done so by 9.37 eV. But they don't all reach it at once until 9.56 eV.", "Up to 16 eV, the mean ε₂, smoothed by 0.1 eV, has peaks of 0.31 at 9.6 eV, 1.0 at 11.0 eV, 1.3 at 12.3 eV and 1.7 at 14.3 eV."]}, "run_times": {"this_property": ["HSE06 single point with band energies (24 atoms, 16 k-points, bands at 4 k-points): 17 s on 16 vCPUs (AMD EPYC).", "r²SCAN single point with independent-particle optics (24 atoms, 48 k-points, 24-point k-mesh for the optics, 163 bands, k·p interpolation between the k-points): 81 s on 4 vCPUs (AMD EPYC).", "r²SCAN single point with independent-particle optics (24 atoms, 48 k-points, 1 k-point for the optics, 56 empty bands): 30 s on 4 vCPUs (AMD EPYC).", "Together these used 12 vCPU-minutes."]}}